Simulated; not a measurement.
{"formula": "AgGaO2", "space_group": "Pna2_1", "property": "quasiparticle band gap", "method": {"name": "G₀W₀ from r²SCAN with the DFT code's correction for the incomplete basis, without phonons or spin–orbit coupling, but for the values that name the coupling", "program": "The DFT code, with the basis correction from", "known_error": "In our tests on 29 compounds of Ag, G₀W₀ from r²SCAN with the basis correction and the self-energy's diagonal alone missed 16 measured band gaps by 0.2 eV on average (by 7% in the median) and by 0.4 at worst, and was too wide in 4 and too narrow in 12. It lay from 0.27 eV below to 0.70 eV above the 13 measured optical gaps, which excitons can lower, and differed from them by 9% in the median. Spin–orbit coupling was included in those tests."}, "notes": ["For the gap with spin–orbit coupling, each band edge is moved as the coupling moves it in r²SCAN.", "Excitons absorb light below this gap: by some tens of meV in a covalent semiconductor, by up to several tenths of an eV in an oxide, and by 1 to 4 eV where molecular ions or separate groups, such as NO₂⁻ or VO₄³⁻, hold them.", "Coordinates of k are in the reciprocal axes of the conventional cell.", "The remaining notes are on the crystal's structure and ground state.", "A real form can lie above another if it is made at high pressure or temperature. DFT can also misrank two forms, as r²SCAN puts rutile above anatase, and hcp Co above bcc."], "caution": "Some of these results are doubtful; see the notes after them.", "values": {"band_gap_eV": 2.32, "gap_type": "indirect", "valence_top_at": "zone-boundary point k = (0, 0.5, 0.5)", "conduction_bottom_at": "Γ", "least_direct_gap_eV": 2.4, "least_direct_gap_at": "Γ", "numerical_error_eV": 0.26, "quasiparticle_weight_at_valence_top": 0.73, "quasiparticle_weight_at_conduction_bottom": 0.8, "gap_between_the_same_states_in_r²SCAN_eV": 0.72, "gap_between_the_same_states_with_bare_exchange_eV": 9.4, "band_gap_with_spin_orbit_eV": 2.26, "gap_type_with_spin_orbit": "indirect, but nearly direct", "least_direct_gap_with_spin_orbit_eV": 2.32}, "measured": ["Measured: band gap 2.19 eV (powder).", "Measured: band gap 2.1 eV (β).", "Measured: band gap 2.18 eV (β, cristobalite structure).", "Measured: band gap 2.2 eV (powder)."], "structure": {"cell": {"a": 5.531, "b": 7.161, "c": 5.504}, "sites": [["Ag", "4a", 0.0479, 0.1292, 0], ["Ga", "4a", 0.0624, 0.6243, 0.0035], ["O", "4a", 0.0395, 0.5814, 0.3327], ["O", "4a", 0.1173, 0.1669, 0.4267]], "relaxed_in": "r²SCAN", "starting_structure": "a measured one from the Crystallography Open Database"}, "ground_state": {"method": "r²SCAN", "program": "dft", "energy_above_hull_meV_per_atom": 89, "band_gap_eV": 0.72, "magnetic_order": "none"}, "notes_on_the_results": {"notes": ["In r²SCAN the valence-band top is at a point near k = (0.35, 0.5, 0.32), where G₀W₀'s band is too near its own top to tell which is higher.", "On 64 k-points, with the screening and the empty bands cut off at 100 eV, G₀W₀'s gap is an unconverged 1.63 eV between the final edge states. Extrapolating the mesh, from 32 and 64 points, changes that by +0.06 eV. The DFT code's own correction for the incomplete basis, taken from two further runs on that finer mesh, one without it and one with it and with the program's own choice of bands and screening cutoff, changes it by +0.63 eV. The numerical error is about ±0.26 eV, mostly from the basis. The basis's share of that error isn't measured for this crystal, but is taken as 40% of the correction, and at least 0.25 eV.", "G₀W₀ more than doubles r²SCAN's gap, so it depends more than usual on that start. In our tests on 14 such crystals (with an extrapolated basis), a start from HSE06 gave 0.1 to 1.3 eV more, with a median of 0.45.", "The compact d levels of Ag converge very slowly with the basis in GW, so where they form a band edge, the gap rests on the DFT code's correction for that basis, and may be off by a few tenths of an eV.", "As is usual, this G₀W₀ takes only the self-energy's diagonal, and linearises the quasiparticle equation. The weights Z are from the runs without the basis correction.", "The DFT code gives the quasiparticle levels and their correction for the basis, and our own scripts extrapolate them in k-points and interpolate them onto a denser mesh of k-points.", "The remaining notes are on the crystal's structure and ground state.", "The crystal lies 89 meV per atom above another structure of this formula, one from the Materials Project in space group P6_3/mmc."]}, "run_times": {"this_property": ["G₀W₀@r²SCAN quasiparticle energies with their ground state, 2 runs (16 atoms, 583 bands, 100 eV screening cutoff): 43 s (32 k-points) and 1.7 min (64 k-points) on 16 vCPUs (AMD EPYC).", "r²SCAN single point with band energies, 2 runs (16 atoms, 96 k-points): 19 s (bands at 2 k-points) and 22 s (bands at 18 k-points) on 4 vCPUs (AMD EPYC).", "G₀W₀@r²SCAN quasiparticle energies without the basis correction, with their ground state (16 atoms, 64 k-points, 583 bands, 100 eV screening cutoff): 4.8 min on 4 vCPUs (Intel Xeon).", "G₀W₀@r²SCAN quasiparticle energies with the basis correction, with their ground state (16 atoms, 64 k-points, 392 bands, 100 eV screening cutoff): 4.3 min on 4 vCPUs (Intel Xeon).", "r²SCAN+SOC single point with band energies (16 atoms, 72 k-points, with a search for the band edges over many further k-points): 26 s on 16 vCPUs (AMD EPYC).", "Together these used 85 vCPU-minutes."]}}